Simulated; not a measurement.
{"formula": "YWN2", "space_group": "Pnma", "property": "optical response and colour of a metal", "method": {"name": "r²SCAN", "program": "dft", "known_error": "In our tests on 21 metals, its reflectance near 633 nm missed the measured one by 4 percentage points in the median, but by 19 to 28 in copper, TiN and AuAl₂, and in an earlier test by 38 in VN."}, "notes": ["The spectrum is that of independent particles, without local fields or spin–orbit coupling. The free electrons' damping isn't calculated, but taken as 0.1 eV. The transitions between bands are smeared by 0.1 eV, and their lifetimes, which would smooth peaks and dips, are left out.", "A reflectance is a flat surface's at normal incidence, and the colour is that of its mirror reflection in daylight. They and ε are means over polarisations. The film is free-standing and has that mean ε, and the sunlight is AM1.5G. The sphere is far smaller than the wavelength, and a value for a range is a mean over photon energy. The dip is the lowest clear local minimum from 390 to 750 nm, and its place is only rough.", "The lowest plasmon is taken as the first energy at which ε₁ rises through zero with an ε₂ under 2, or under 5 if that zero is sharp. The strongest peak of energy loss can lie far higher. Over 8 eV ε₁ often grazes zero, so the plasmon can be many eV wide, and another zero could have counted. Its energy hasn't been tested against measurement."], "structure": {"cell": {"a": 5.715, "b": 3.191, "c": 10.5}, "sites": [["Y", "4c", 0.0785, 0.25, 0.1458], ["W", "4c", 0.4358, 0.25, 0.9065], ["N", "4c", 0.1651, 0.25, 0.7503], ["N", "4c", 0.2617, 0.25, 0.4927]], "relaxed_in": "r²SCAN", "starting_structure": "a calculated one, made by putting other elements into a structure from the Materials Project or the Crystallography Open Database and relaxing it with the learned potential PET-OMat"}, "values": {"unscreened_plasma_energy_of_free_electrons_eV": 1.82, "least_unscreened_plasma_energy_over_polarisations_eV": 1.48, "polarisation_of_plasmon_and_onset": "along b", "lowest_plasmon_eV": 14.76, "interband_onset_eV": null, "reflectance_percent": {"450 nm": 36, "550 nm": 33, "633 nm": 34, "650 nm": 35}, "permittivity_at_633_nm": {"ε1": 9.1, "ε2": 8.9}, "dip_in_reflectance": {"wavelength_nm": 540, "reflectance_percent": 33}, "interband_ε2": {"0.5 eV": 14, "0.75 eV": 11, "1 eV": 10, "1.25 eV": 11, "1.5 eV": 12, "2 eV": 8.8, "3 eV": 11, "5 eV": 6.6}, "colour_CIELAB": {"L*": 65, "a*": 3, "b*": -3, "C*": 4}, "sunlight_absorbed_by_an_opaque_piece_percent": 62, "daylight_through_a_10_nm_film_percent": 43, "width_of_hyperbolic_range_eV": 0.0, "absorption_of_a_small_sphere_in_water_um2_per_um3": {"400 to 700 nm": 8.0, "700 to 1350 nm": 4.6}, "mean_interband_ε2_from_800_to_2500_nm": 11}, "ground_state": {"method": "r²SCAN", "program": "dft", "energy_above_hull_meV_per_atom": 0, "magnetic_order": "none"}, "notes_on_the_results": {"notes": ["The free electrons' plasma energy is 1.82 eV (1.7 along a, 2.2 along b and 1.5 along c). The plasmon is given for light polarised along b, where the crystal conducts best. That polarisation's ε₁ first rises through zero at 0.42 eV, but with an ε₂ of 18 that is too damped to count as a plasmon. The lowest zero that is sharp, or has little loss, is the plasmon at 14.76 eV.", "Up to 8 eV, the mean ε₂ of the transitions between bands has local peaks of 14 at 0.6 eV, 12 at 1.5 eV and 14 at 4.0 eV. For light polarised along b, the ε₂ of the transitions between bands is already over 1 at 0.3 eV, the lowest energy that is looked at, so no onset is given. A clear window, in which it stays under 1 just above the plasmon, is looked for only where the plasmon lies under 5 eV.", "At 633 nm, by axis, ε is 6.3 + 4.8i along a, 11 + 11i along b and 10 + 11i along c. Depending on the polarisation, it reflects 25% along a, 39% along b and 38% along c, a contrast of 13 points by the unrounded values.", "Between 0.5 and 5 eV, a small sphere of it in water absorbs with its most prominent peak at 4.94 eV, where its cross-section for each volume is 52 μm² per μm³ and ε is −1.0 + 6.0i for the polarisation that absorbs most. The sphere's plasmon needs ε₁ near −3.5 and a small ε₂.", "From 4.12 eV to 5.07 eV, ε₁ is negative for one polarisation and positive for another, and that is the widest of several such stretches. But to count as hyperbolic it has to be larger in size than ε₂ in both, and no such range is 0.05 eV wide. Within that stretch it comes nearest at 4.68 eV, where ε is 5.2 + 8.9i along a, −3.0 + 8.5i along b and 2.0 + 9.5i along c."]}, "run_times": {"this_property": ["r²SCAN single point with independent-particle optics (16 atoms, 300 k-points, 102 empty bands): 47 min on 4 vCPUs (AMD EPYC)."]}}